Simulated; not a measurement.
{"formula": "SrRuAs2", "space_group": "P4/nmm", "property": "orbital make-up of the electronic states", "method": {"name": "r²SCAN, with Löwdin's projections of the states", "program": "our DFT code", "known_error": "In our tests on 61 crystals, our DFT code and VASP agreed within 0.05 eV on a centre and 1 point on a share nine times in ten, but another choice of orbitals often changes a share by 10 to 60% of itself, and typically moves a centre by 0.1 eV, or by 0.3 for an early metal's d and 0.7 for a metal's p."}, "notes": ["Our DFT code projects the states on free atoms' orbitals, made orthogonal by Löwdin's method, and our own script averages over energy, so counts and shares are approximate.", "A shell's centre is the mean energy of the middle 80% of its filled states, over all its element's atoms, and its marks are the means around their 10% and 90% points. Its count includes its share of the bonds, so a formally empty shell has one too.", "Energies are from the Fermi level, and states are counted down to −12 eV, or −17 for As 4s and As 4p. A shell may have gaps between its marks, so its centre is a mean and needn't be a level. Weight in a distant band can pull a mark far out, and the centre too.", "Densities of states are of both spins, and are converged to about 5%, except beside narrow peaks and in dips. Those at the Fermi level are averaged over about 0.1 eV, so beside a steep edge they take in its tail.", "The rest of the states lies in shells that aren't named, such as most elements' outer s, or in no orbital, as between the atoms. Most metals' empty p shells aren't projected on, so their neighbours' counts and shares take in part of that weight.", "The empty d shell of Sr is projected on for the shares, and not for the counts.", "The d shell of Sr is wide enough to take in part of the neighbours' states, so its weight at the Fermi level can be too high."], "structure": {"origin_choice": 2, "cell": {"a": 4.072, "c": 10.773}, "sites": [["Sr", "2c", 0.25, 0.25, 0.271], ["Ru", "2a", 0.75, 0.25, 0], ["As", "2b", 0.75, 0.25, 0.5], ["As", "2c", 0.25, 0.25, 0.8779]], "relaxed_in": "r²SCAN", "starting_structure": "a calculated one from the Alexandria database"}, "values": {"filled_shells": {"Ru 4d": {"electrons_per_atom": 7.6, "centre_eV": -2.42, "lower_mark_eV": -5.0, "upper_mark_eV": -0.6}, "As 4s": {"electrons_per_atom": 1.7, "centre_eV": -10.91, "lower_mark_eV": -12.1, "upper_mark_eV": -6.2}, "As 4p": {"electrons_per_atom": 3.7, "centre_eV": -3.08, "lower_mark_eV": -5.3, "upper_mark_eV": -0.8}}, "states_at_the_fermi_level_per_eV_per_atom": 0.4, "mean_states_per_eV_per_atom_in_ranges_from_the_fermi_level": {"−1.5 to 0 eV": 0.83, "−0.3 to 0 eV": 0.36, "0 to 0.3 eV": 0.3, "0 to 1.5 eV": 0.33}, "shares_at_the_fermi_level_percent": {"Ru 4d": 51, "As 4p": 31, "Sr 4d": 14, "As 4s": 1, "the rest": 3}, "states_at_the_fermi_level_per_eV_per_atom_of_its_element": {"Sr 4d": 0.22, "Ru 4d": 0.81, "As 4s": 0.008, "As 4p": 0.25}}, "ground_state": {"method": "r²SCAN", "program": "our DFT code", "energy_above_hull_meV_per_atom": 78, "magnetic_order": "none"}, "notes_on_the_results": {"notes": ["Within 1.5 eV of the Fermi level the density of states, per eV and atom and averaged over about 0.1 eV, is highest (1.15) at −1.35 eV. It stays above half of that from −1.98 to −0.38 eV, which reaches beyond those 1.5 eV. Within 1.5 eV of the Fermi level it is lowest (0.26) at +0.35 eV."]}, "run_times": {"this_property": ["Our DFT code, r²SCAN single point with density of states, 2 runs (8 atoms, 324 k-points, 1,536-point k-mesh for the density of states): 13 to 15 s each on 16 vCPUs (AMD EPYC).", "Of these, the runs added for the analysis of the shells (methods run: r²SCAN) used 3.5 vCPU-minutes.", "Of these, the runs added for the analysis of the Fermi level (methods run: r²SCAN) used 4.0 vCPU-minutes.", "A calculation may also rest on runs that weren't added for it."]}}